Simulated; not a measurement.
{"formula": "VCr3Mn4", "space_group": "Pmmm", "property": "optical response and colour of a metal", "method": {"name": "r²SCAN", "program": "dft", "known_error": "In our tests on 21 metals, its reflectance near 633 nm missed the measured one by 4 percentage points in the median, but by 19 to 28 in copper, TiN and AuAl₂, and in an earlier test by 38 in VN."}, "notes": ["The spectrum is that of independent particles, without local fields or spin–orbit coupling. The free electrons' damping isn't calculated, but taken as 0.1 eV. The transitions between bands are smeared by 0.1 eV, and their lifetimes, which would smooth peaks and dips, are left out.", "A reflectance is a flat surface's at normal incidence, and the colour is that of its mirror reflection in daylight. They and ε are means over polarisations. The film is free-standing and has that mean ε, and the sunlight is AM1.5G. The sphere is far smaller than the wavelength, and a value for a range is a mean over photon energy. The dip is the lowest clear local minimum from 390 to 750 nm, and its place is only rough.", "These are the figures of the magnetic order that is given, and can change much with that order. The plasma energy and colour can be far off if the moments are false.", "The lowest plasmon is taken as the first energy at which ε₁ rises through zero with an ε₂ under 2, or under 5 if that zero is sharp. The strongest peak of energy loss can lie far higher. Over 8 eV ε₁ often grazes zero, so the plasmon can be many eV wide, and another zero could have counted. Its energy hasn't been tested against measurement.", "The remaining notes are on the crystal's structure and ground state.", "r²SCAN can give a metal moments that are too large, or that the real one lacks, and can choose the wrong order.", "r²SCAN's large moments on Cr or Mn made several metals' volumes over 5% too large in our tests."], "values": {"unscreened_plasma_energy_of_free_electrons_eV": 4.37, "least_unscreened_plasma_energy_over_polarisations_eV": 3.89, "polarisation_of_plasmon_and_onset": "along a", "lowest_plasmon_eV": 15.22, "interband_onset_eV": null, "reflectance_percent": {"450 nm": 43, "550 nm": 43, "633 nm": 44, "650 nm": 44}, "permittivity_at_633_nm": {"ε1": 6.0, "ε2": 15}, "dip_in_reflectance": {"wavelength_nm": 460, "reflectance_percent": 43}, "interband_ε2": {"0.5 eV": 14, "0.75 eV": 8.0, "1 eV": 9.2, "1.25 eV": 13, "1.5 eV": 18, "2 eV": 15, "3 eV": 15, "5 eV": 11}, "colour_CIELAB": {"L*": 72, "a*": -1, "b*": 1, "C*": 1}, "sunlight_absorbed_by_an_opaque_piece_percent": 50, "daylight_through_a_10_nm_film_percent": 29, "width_of_hyperbolic_range_eV": 0.0, "absorption_of_a_small_sphere_in_water_um2_per_um3": {"400 to 700 nm": 12, "700 to 1350 nm": 7.4}, "mean_interband_ε2_from_800_to_2500_nm": 12}, "structure": {"cell": {"a": 3.05, "b": 4.277, "c": 8.555}, "sites": [["V", "1a", 0, 0, 0], ["Cr", "1c", 0, 0, 0.5], ["Cr", "2r", 0, 0.5, 0.2522], ["Mn", "1f", 0.5, 0.5, 0], ["Mn", "1h", 0.5, 0.5, 0.5], ["Mn", "2s", 0.5, 0, 0.2469]], "relaxed_in": "r²SCAN", "starting_structure": "a calculated one from the Alexandria database"}, "ground_state": {"method": "r²SCAN", "program": "dft", "energy_above_hull_meV_per_atom": 0, "magnetic_order": "ferrimagnetic"}, "notes_on_the_results": {"notes": ["The free electrons' plasma energy is 4.37 eV (5.1 along a, 4.0 along b and 3.9 along c). The plasmon is given for light polarised along a, where the crystal conducts best. That polarisation's ε₁ first rises through zero at 1.14 eV, but with an ε₂ of 12 that is too damped to count as a plasmon. The lowest zero that is sharp, or has little loss, is the plasmon at 15.22 eV.", "Up to 8 eV, the mean ε₂ of the transitions between bands has local peaks of 18 at 1.6 eV, 19 at 3.6 eV and 4.2 at 7.4 eV. For light polarised along a, the ε₂ of the transitions between bands is already over 1 at 0.3 eV, the lowest energy that is looked at, so no onset is given. A clear window, in which it stays under 1 just above the plasmon, is looked for only where the plasmon lies under 5 eV.", "At 633 nm, depending on the polarisation, it reflects 41% along a, 45% along b and 46% along c, a contrast of 5 points.", "Between 0.5 and 5 eV, a small sphere of it in water absorbs with its most prominent peak at 1.02 eV, where its cross-section for each volume is 9.0 μm² per μm³ and ε is −6.3 + 11i for the polarisation that absorbs most. By 5 eV that cross-section has risen further, to 44. The sphere's plasmon needs ε₁ near −3.5 and a small ε₂.", "From 3.88 eV to 4.17 eV, ε₁ is negative for one polarisation and positive for another, and that is the widest of several such stretches. But to count as hyperbolic it has to be larger in size than ε₂ in both, and no such range is 0.05 eV wide. Within that stretch it comes nearest at 4.04 eV, where ε is 1.8 + 18i along a, −0.63 + 17i along b and 1.2 + 18i along c."]}, "run_times": {"this_property": ["r²SCAN single point with independent-particle optics (8 atoms, 800 k-points, 400-point k-mesh for the optics, 138 bands, k·p interpolation between the k-points, spin-polarised): 2.3 min on 16 vCPUs (Intel Xeon)."]}}